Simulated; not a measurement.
{"formula": "Ba4La4Cu4O9(BO3)3", "space_group": "Pmm2", "property": "relaxed structure and formation energy", "method": {"name": "r²SCAN+U (U = 3 eV on Cu)", "program": "dft", "known_error": "On oxides, oxysalts and halides of mono- and divalent Cu in our tests, each left out of the fit of its elements' energies, it missed measured formation enthalpies by 0.02 eV per atom on average. Its competing phases and elements may have used any of our builds. Put on one zero, their energies agreed within 0.13 meV per atom in nine of ten, but about one magnetic run in fifty ended in another state."}, "notes": ["The hull is built from a list of measured and predicted phases of these elements, in the same method. Most of those were relaxed by a learned potential and then loosely by DFT, which in a few left the potential's cell as it was.", "The energies of the metals with a U, and of O₂, F₂ and Cl₂, each have a shift that is fitted to measured formation enthalpies.", "The states at the Fermi level are averaged over about 0.1 eV.", "A label such as Cu1 counts that element's sites, in the structure's order.", "Our list of phases has no other structure of this formula, so none was compared.", "The relaxed crystal is itself among the listed phases, one from the Materials Project.", "r²SCAN+U can choose the wrong magnetic order, or give one to a crystal that really has none."], "caution": "Some of these results are doubtful; see the notes after them.", "structure": {"cell": {"a": 7.759, "b": 8.071, "c": 7.591}, "sites": [["Ba", "4i", 0.2585, 0.2548, 0], ["La", "4i", 0.2474, 0.2347, 0.4814], ["Cu", "1a", 0, 0, 0.2457], ["Cu", "1b", 0, 0.5, 0.2863], ["Cu", "1c", 0.5, 0, 0.2574], ["Cu", "1d", 0.5, 0.5, 0.257], ["B", "1a", 0, 0, 0.7671], ["B", "1b", 0, 0.5, 0.7665], ["B", "1c", 0.5, 0, 0.7611], ["O", "1a", 0, 0, 0.9482], ["O", "1b", 0, 0.5, 0.9487], ["O", "1c", 0.5, 0, 0.943], ["O", "1d", 0.5, 0.5, 0.9747], ["O", "2e", 0.155, 0, 0.6772], ["O", "2e", 0.2509, 0, 0.283], ["O", "2f", 0.2484, 0.5, 0.3383], ["O", "2g", 0, 0.2497, 0.2789], ["O", "2g", 0, 0.3495, 0.6791], ["O", "2h", 0.5, 0.152, 0.6739], ["O", "2h", 0.5, 0.2504, 0.2833]], "relaxed_in": "r²SCAN+U (U = 3 eV on Cu)", "before_relaxation": {"source": "a calculated one from the Alexandria database", "space_group": "Pmm2", "cell": {"a": 7.745, "b": 8.152, "c": 7.759}, "sites": [["Ba", "4i", 0.2573, 0.2538, 0], ["La", "4i", 0.2476, 0.234, 0.481], ["Cu", "1a", 0, 0, 0.2522], ["Cu", "1b", 0, 0.5, 0.2984], ["Cu", "1c", 0.5, 0, 0.2642], ["Cu", "1d", 0.5, 0.5, 0.2572], ["B", "1a", 0, 0, 0.7603], ["B", "1b", 0, 0.5, 0.7594], ["B", "1c", 0.5, 0, 0.7548], ["O", "1a", 0, 0, 0.9391], ["O", "1b", 0, 0.5, 0.9392], ["O", "1c", 0.5, 0, 0.9338], ["O", "1d", 0.5, 0.5, 0.9825], ["O", "2e", 0.1558, 0, 0.6706], ["O", "2e", 0.2505, 0, 0.284], ["O", "2f", 0.2497, 0.5, 0.3524], ["O", "2g", 0, 0.2481, 0.2783], ["O", "2g", 0, 0.3495, 0.6735], ["O", "2h", 0.5, 0.1521, 0.6686], ["O", "2h", 0.5, 0.2445, 0.2804]]}}, "values": {"formation_energy_eV_per_atom": -2.712, "energy_above_hull_meV_per_atom": 79, "band_gap_eV": 0.0, "states_at_fermi_level_per_eV_per_atom": 0.06, "unenhanced_sommerfeld_coefficient_mJ_per_K2_per_mol_of_atoms": 0.15, "density_g_per_cm3": 5.87, "volume_Å3_per_atom": 14.4, "magnetic_order": "ferrimagnetic", "kind_of_order_is_decided_in_this_method": false, "net_moment_μB_per_formula_unit": 0.29, "dimensions_of_bonding": 3, "is_polar": true, "nearest_neighbours_Å": {"B–O": 1.37, "Cu–O": 1.94, "La–O": 2.4, "Ba–O": 2.73}, "neighbours": {"Ba": "11 O at 2.73 to 3.30 Å", "La": "7 O at 2.40 to 2.61 Å", "Cu1 and Cu4": "5 O at 1.97 to 2.26 Å", "Cu2": "5 O (2 at 1.97, 2 at 2.02 and 1 at 2.56 Å)", "Cu3": "5 O (2 at 1.94, 2 at 2.03 and 1 at 2.39 Å) [CuO₅ square pyramid]", "B1, B2 and B3": "3 O at 1.37 to 1.39 Å", "O1 and O3": "1 B at 1.37 to 1.38 Å, 1 Cu at 2.26 to 2.39 Å (B–O–Cu 180°) and 4 Ba at 2.82 to 2.90 Å", "O2": "1 B at 1.38 Å, 1 Cu at 2.56 Å and 4 Ba at 2.84 Å", "O4": "1 Cu at 2.14 Å and 4 Ba at 2.73 Å", "O5, O9 and O10": "1 B at 1.38 to 1.39 Å, 2 La at 2.51 to 2.61 Å and 2 Ba at 3.21 to 3.30 Å", "O6, O7 and O8": "2 Cu at 1.94 to 2.05 Å (151 to 174° apart), 2 La at 2.40 to 2.46 Å and 2 Ba at 2.92 to 3.24 Å", "O11": "2 Cu at 2.02 and 2.03 Å (169° apart), 2 La at 2.47 Å and 2 Ba at 2.85 Å"}, "shortest_distances_of_other_pairs_Å": {"La–Cu": 3.21, "Ba–B": 3.32, "Ba–Cu": 3.35, "Ba–La": 3.66, "Ba–Ba": 3.75, "La–La": 3.79, "Cu–Cu": 3.88}, "lowest_mixture_of_other_formulas": [{"formula": "BaLaCuO2(BO3)", "space_group": "P4bm", "share_of_atoms": 0.545, "formation_energy_eV_per_atom": -2.804, "structure_is_from": "the Materials Project"}, {"formula": "La2CuO4", "space_group": "I4/mmm", "share_of_atoms": 0.212, "formation_energy_eV_per_atom": -2.946, "structure_is_from": "the Materials Project"}, {"formula": "Ba3(BO3)2", "space_group": "C2/c", "share_of_atoms": 0.167, "formation_energy_eV_per_atom": -3.107, "structure_is_from": "our own calculations"}, {"formula": "BaCu2O2", "space_group": "I4_1/amd", "share_of_atoms": 0.076, "formation_energy_eV_per_atom": -1.573, "structure_is_from": "the Materials Project"}], "energy_above_that_mixture_meV_per_atom": 79}, "notes_on_the_results": {"notes": ["DFT reaches this structure both by itself and after a learned potential has taken the relaxation's first steps. No distortion of lower symmetry was looked for, except any that an order of spins or orbitals brings, so the crystal may be unstable against one.", "Through its 11 O, Ba shares faces with 4 Ba, 2 La and 4 Cu, edges with 3 B, and corners with 4 Ba and 7 La. Through its 7 O, La shares faces with 2 Ba, edges with 3 La and 4 Cu, and corners with 7 Ba, 1 La and 3 B. Through their 5 O, Cu1 to Cu3 each share faces with 4 Ba, edges with 4 La, and corners with 4 Cu (Cu–O–Cu 151 to 174°) and 1 B. Through its 5 O, Cu4 shares faces with 4 Ba, edges with 4 La, and corners with 4 Cu (Cu–O–Cu 151 to 169°). Through its 3 O, each B shares edges with 4 Ba, and corners with 4 La and 1 Cu.", "The formation energy is relative to bcc Ba, double hcp La, Cu's fitted energy, α-rhombohedral B and O₂'s fitted energy.", "The magnetic order is undecided, since the lowest states are too close to rank with confidence.", "Against the structure on which the magnetic orders were first compared, the lowest one's relaxation shifts atoms by up to 0.07 Å.", "Occupations of the d shells' natural orbitals, out of 1 for each spin, with U = 3 eV on Cu: Cu1, majority 1.00 × 3, 0.98, 0.97 and minority 1.00 × 2, 0.99, 0.97, 0.63; Cu2, majority 1.00 × 3, 0.98, 0.97 and minority 1.00, 0.99 × 2, 0.98, 0.54; Cu3, majority 1.00 × 3, 0.98, 0.96 and minority 1.00 × 2, 0.99, 0.97, 0.62; Cu4, majority 1.00 × 3, 0.98 × 2 and minority 1.00 × 2, 0.99, 0.98, 0.53.", "The electrons with a U may settle in several states, and this is the lowest that a search found in this cell.", "The crystal comes out as a metal with its U, which suits insulators: a U favours moments, and an order of charges or orbitals that would open a gap can be missed."]}, "run_times": {"relaxation_and_ground_state": ["The learned potential PET-MAD, first guess at the structure, which DFT may not use (33 atoms): 14 s on 4 vCPUs (AMD EPYC).", "r²SCAN+U single point, 44 runs (spin-polarised): from 18 s (33 atoms, 3×3×3 k-mesh, light settings) to 4.0 min (66 atoms, 32 k-points, light settings) on 16 vCPUs, summing to 52 min.", "r²SCAN+U single point (33 atoms, 54 k-points, light settings): 38 s on 4 vCPUs (AMD EPYC).", "r²SCAN+U search for the lowest filling of the orbitals, 3 runs (33 atoms, 8 k-points, spin-polarised, light settings): 50 s to 7.6 min each on 4 vCPUs (AMD EPYC), summing to 13 min.", "r²SCAN+U single point, 3 runs (spin-polarised): from 6.1 min (33 atoms, 3×3×3 k-mesh) to 39 min (66 atoms, 36 k-points, light settings) on 16 vCPUs (AMD EPYC), summing to 59 min.", "r²SCAN+U relaxation, 7 runs (spin-polarised): from 62 s (33 atoms, 36 k-points, 7 steps) to 4.0 min (66 atoms, 48 k-points, 10 steps) on 16 vCPUs (AMD EPYC), summing to 18 min.", "r²SCAN+U single point with band energies, 2 runs (33 atoms, 200 k-points, spin-polarised): 84 s (bands at 8 k-points) and 2.4 min (bands at 91 k-points) on 16 vCPUs (AMD EPYC).", "Together these used 36 vCPU-hours."]}}